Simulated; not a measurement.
{"formula": "Ca3Fe4V6O24", "space_group": "P-1", "property": "magnetic ground state among collinear orders", "method": {"name": "r²SCAN+U (U = 2.5 eV on Fe and 1 eV on V)", "program": "dft", "known_error": "On oxides and halides with a U in our tests, it told rightly whether a magnet has a net moment or is an antiferromagnet in 158 of 184, missed measured ordered moments by 0.3 μB on average, and gave an order to 10 of 11 that really have none. Its competing phases and elements may have used any of our builds. Put on one zero, their energies agreed within 0.13 meV per atom in nine of ten, but about one magnetic run in fifty ended in another state."}, "notes": ["The moments are spins alone, and a site's is that within a sphere whose radius is about 0.4 of its atom's shortest bond.", "A label such as Fe1 counts that element's sites, in the structure's order.", "In our tests on oxides, the gap in r²SCAN with a U missed measured ones by 0.5 eV on average, and was about as often too wide as too narrow."], "caution": "Some of these results are doubtful; see the notes after them.", "values": {"magnetic_order": "antiferromagnetic", "kind_of_order_is_decided_in_this_method": true, "net_moment_μB_per_formula_unit": 0.0, "site_moments_μB": {"Fe1": [3.98, -3.98], "Fe2": [3.92, -3.92], "O1": [0.06, -0.06], "O3": [0.07, -0.07], "O5": [0.06, -0.06], "O6": [0.07, -0.07], "O7": [0.09, -0.09], "O10": [0.06, -0.06], "O11": [0.09, -0.09], "O12": [0.06, -0.06]}, "list_of_orders": [{"order": "the ground state's order (spins opposed in all of the Fe2–Fe2 pairs at 3.11 Å, none of the Fe1–Fe2 pairs at 4.74 Å, all of the Fe2–Fe2 pairs at 5.25 Å and all of the Fe1–Fe1 pairs at 5.36 Å)", "energy_meV_per_magnetic_atom": -9.1}, {"order": "spins opposed in all of the Fe2–Fe2 pairs at 3.11 Å, none of the Fe1–Fe2 pairs at 4.74 Å, all of the Fe2–Fe2 pairs at 5.25 Å and none of the Fe1–Fe1 pairs at 5.36 Å", "energy_meV_per_magnetic_atom": -9.0}, {"order": "spins opposed in all of the Fe2–Fe2 pairs at 3.11 Å, all of the Fe1–Fe2 pairs at 4.74 Å, none of the Fe2–Fe2 pairs at 5.25 Å and all of the Fe1–Fe1 pairs at 5.36 Å", "energy_meV_per_magnetic_atom": -8.7}, {"order": "parallel spins", "energy_meV_per_magnetic_atom": 0}]}, "structure": {"cell": {"a": 6.768, "b": 8.535, "c": 9.957, "alpha": 106.28, "beta": 105.99, "gamma": 104.67}, "sites": [["Ca", "1a", 0, 0, 0], ["Ca", "2i", 0.2992, 0.8145, 0.2971], ["Fe", "2i", 0.0462, 0.7063, 0.5257], ["Fe", "2i", 0.3743, 0.4568, 0.1028], ["V", "2i", 0.1141, 0.5948, 0.8349], ["V", "2i", 0.2052, 0.1592, 0.7584], ["V", "2i", 0.394, 0.249, 0.3659], ["O", "2i", 0.0073, 0.2099, 0.6448], ["O", "2i", 0.0752, 0.552, 0.6445], ["O", "2i", 0.1247, 0.5196, 0.1506], ["O", "2i", 0.1647, 0.8014, 0.923], ["O", "2i", 0.1765, 0.9486, 0.6834], ["O", "2i", 0.2028, 0.217, 0.9397], ["O", "2i", 0.2433, 0.313, 0.466], ["O", "2i", 0.2384, 0.0412, 0.2419], ["O", "2i", 0.3348, 0.5398, 0.9254], ["O", "2i", 0.3621, 0.7571, 0.519], ["O", "2i", 0.4311, 0.368, 0.2579], ["O", "2i", 0.4536, 0.2839, 0.7687]], "relaxed_in": "r²SCAN+U (U = 2.5 eV on Fe and 1 eV on V)", "starting_structure": "a calculated one from the Materials Project"}, "ground_state": {"method": "r²SCAN+U", "program": "dft", "energy_above_hull_meV_per_atom": 14}, "notes_on_the_results": {"notes": ["By their coarse meshes of k-points, the list's energies can be several meV off.", "Spins are opposed in all of the Fe2–Fe2 pairs at 3.12 Å and in all of the Fe1–Fe1 pairs at 3.28 Å. The spins form alternating (−1 1 1) layers, 1.9 to 3.2 Å apart.", "This is the lowest state found from 35 collinear starts. The list's distances and energies, per Fe, are from rougher runs with fewer k-points, on the structure relaxed from parallel spins. With the two compared states relaxed and with the full k-points, this state lies 9.6 meV per Fe below parallel spins. The list leaves out further states, from −8.2 up."]}}